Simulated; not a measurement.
{"step": "Ga• + HF → Ga–F + H", "site": "a dangling bond on Ga, backed by three N", "place": "0.6 Å into the GaN from interface 1, the Ga face, (0001), of GaN under Si₃N₄", "stack": "Si₃N₄ on the polar faces of GaN", "series": ["a molecule that passivates one dangling bond and frees an H atom (at H159, a dangling bond on Ga, backed by three N) in a stack of Si₃N₄ on the polar faces of GaN, by the molecule", "the step X• + HF → X–F + H (X is the site's own atom), at the dangling bonds in a stack of Si₃N₄ on the polar faces of GaN", "X• + HF → X–F + H (X is the site's own atom), at the dangling bond that H159 leaves in a stack of Si₃N₄ on the polar faces of Al₀.₂₅Ga₀.₇₅N, and in stacks of the same bonding, by the channel's share of Al"], "model": "The clean cell has 292 atoms and is 11.5 × 11.5 Å in the plane. It repeats 12 Å of GaN and 11 Å of amorphous Si₃N₄, with no vacuum. In the plane the GaN has r²SCAN's lattice constant (a = 3.184 Å). The film is one small network of about 3.0 g/cm³, which stands in for the glass. 10% of its atoms are H, which its band edges and permittivity leave out. Interface 1 has 13 Ga–N bonds to the film. Interface 2 has seven N–Si bonds to the film, with three threefold N atoms left unbonded to it. Both faces' bonding was chosen by counting electrons, to fill every bond and to offset the crystal's polarisation. In r²SCAN the highest filled level, which lies mostly on N in the film, is 0.4 eV over the channel's valence edge. The cell has one twofold N atom, five fourfold N atoms and one fivefold Si atom. The cell is one of 48 networks that were annealed by switching bonds under a model of springs, with 21 H atoms on chosen sorts of site. The learned potential PET-MAD relaxed the lowest, and r²SCAN chose among eight for a low energy, a clean gap, a small field in the channel and a usual density. The cell was aged until 47 anneals and pushes with PET-MAD proposed nothing that r²SCAN put 0.01 eV lower. r²SCAN then relaxed its atoms and its period. A real interface has many local structures, and this is only one.", "method": "Plane-wave PAW DFT in our DFT code, with waves that fade out about a cutoff of 510 eV and end at 561, the one k-point (¼, ¼, ¼) and 0.01 eV of Gaussian smearing. A model of springs sketched routes for this step, with its possible partners and the sides from which they meet. A learned potential followed those, and proposed 2 routes. The meta-GGA r²SCAN took a single point at each one's top, and relaxed the ends of each, with all atoms free in a fixed lattice. It ran a climbing-image nudged elastic band of five inner images on 2 of them, and the one with about the lowest top is given, with a preference for the named bonds and for low ends. The screened hybrid HSE06 then relaxed that route's ends and band again. The values in the double range-separated hybrid HISS and the long-range corrected hybrid LC-ωPBE are single points on HSE06's structures. The values in r²SCAN+rVV10 and the GGA RPBE are single points on r²SCAN's structures. The periodic images of each stage's fitted dipole are removed by this study's own model of layered dielectrics. Every functional's start, top and end were solved with a search for lower electronic states. This is one step at one site of one model, and another mechanism can be lower. The energies have no vibrations, tunnelling or temperature.", "known_errors": "Against 10 measured activation energies of H₂'s reaction with dangling bonds and of the H's loss, with zero-point terms, HSE06 was 0.35 eV off on average (16% of their size). That missed our marks, but beat predicting no change between like cases. The others' mean misses were: HISS 0.36 eV (17%), r²SCAN 0.39 eV (18%). At the Si and Ge of a channel, its barriers counted from H₂ in the gas were on average 0.33 eV too low (21%), and its energies to free an H atom 0.48 eV too high (18%). Some of the measured barriers count from H₂ dissolved in the oxide, which could move that first error by 0.1 eV (6%) either way. Those are all in Si, SiGe, SiC or SiO₂, and no other material's, passivant's or step's energy was checked. In 162 cases drawn at random, a wider search from another seed found a top over 0.1 eV lower in r²SCAN for 11, by up to 1.05 eV (65% of its barrier). In 124 cases, VASP's r²SCAN barrier on the same structures differed by 0.01 eV on average (0.9%). A site alone was relaxed once from the clean stack's structure, with no search for lower forms. ", "notes": ["In HSE06 and r²SCAN the H that is given off ends bonded to N291, and not as a free atom.", "In HSE06 and r²SCAN the program warned that an end may lie above its minimum, which would make the barrier from it too low.", "In HSE06 the start lies under 0.03 eV below the top, and so is hardly a minimum.", "In HSE06 the path from the start has to climb at least 0.23 eV out of a well past the top, which is more than its barrier. So no rate is given that way.", "In HSE06 and r²SCAN the path passes a well of at least 0.23 eV, so it is more than one step, and only one of its tops was climbed.", "In HSE06 the path dips at least 0.20 eV under its end on that side of the top, so the barrier from that dip is higher.", "In r²SCAN the path dips at least 0.11 eV under its end on that side of the top, so the barrier from that dip is higher.", "In HSE06, HISS, LC-ωPBE, r²SCAN, r²SCAN+rVV10 and RPBE the end has an electron in the stack's own bands, or on atoms further from the site. Its energy then may depend on this thin cell, so no barrier or reaction energy uses it."], "conventions": "The reaction energy is the end's less the start's. Each is this route's own local minimum, with the reactants or the products side by side, and their lowest form can lie well under it. Atoms keep their numbers in the clean stack, but for added ones and the site's own H, which follow those, and z runs across the layers. Each near atom is given in one periodic image, so a bond may cross the cell's edge. An IAO charge is an atom's charge in our DFT code's intrinsic atomic orbitals.", "bonds_in_HSE06": {"broken": ["Ga136–H294", "F293–H294"], "formed": ["Ga136–F293", "N291–H294"]}, "barrier_eV": {"HSE06": 0.02, "HISS": 0.04, "LC-ωPBE": 0.06, "r²SCAN": 0.05, "r²SCAN+rVV10": 0.05, "RPBE": 0.0}, "eV over the neutral dangling bond alone and HF in the gas": {"start": {"HSE06": 0.87, "HISS": 0.79, "LC-ωPBE": 0.72, "r²SCAN": 0.57, "r²SCAN+rVV10": 0.37, "RPBE": 1.43}, "top": {"HSE06": 0.89, "HISS": 0.83, "LC-ωPBE": 0.78, "r²SCAN": 0.63, "r²SCAN+rVV10": 0.42, "RPBE": 1.43}}, "eV over the neutral passivated site alone and a free H atom": {"start": {"HSE06": 0.52, "HISS": 0.67, "LC-ωPBE": 0.66, "r²SCAN": 0.37, "r²SCAN+rVV10": 0.27, "RPBE": 0.58}, "top": {"HSE06": 0.55, "HISS": 0.71, "LC-ωPBE": 0.72, "r²SCAN": 0.42, "r²SCAN+rVV10": 0.32, "RPBE": 0.58}}, "reaction_energy_between_the_separated_parts_eV": {"HSE06": 0.35, "HISS": 0.12, "LC-ωPBE": 0.06, "r²SCAN": 0.21, "r²SCAN+rVV10": 0.1, "RPBE": 0.86}, "agreement_of_the_functionals": {"spread_of_the_barrier": "0.06 eV, where HSE06's barrier is 0.02 eV"}, "paths": {"HSE06": {"distance_along_it_angstrom": [0.0, 0.36, 1.25, 2.12, 3.06, 3.92, 4.75], "uncorrected_energy_eV": [0.0, 0.02, -0.67, -1.47, -1.24, -1.6, -1.4], "lengths_angstrom": {"Ga136–F293": [2.56, 2.49, 2.25, 2.39, 1.94, 1.85, 1.85], "Ga136–H294": [1.95, 2.16, 2.75, 2.9, 3.13, 3.27, 3.24], "N291–H294": [2.4, 2.06, 1.13, 1.02, 1.02, 1.02, 1.02], "F293–H294": [1.03, 0.99, 1.43, 2.35, 2.05, 1.84, 1.78]}}, "r²SCAN": {"distance_along_it_angstrom": [0.0, 0.48, 1.18, 1.87, 2.61, 3.55, 4.27], "uncorrected_energy_eV": [0.0, 0.05, -0.41, -1.41, -1.18, -1.6, -1.48], "lengths_angstrom": {"Ga136–F293": [2.55, 2.46, 2.28, 2.29, 1.98, 1.86, 1.86], "Ga136–H294": [1.89, 2.18, 2.67, 2.81, 3.02, 3.25, 3.23], "N291–H294": [2.43, 1.99, 1.24, 1.03, 1.02, 1.02, 1.02], "F293–H294": [1.07, 1.0, 1.29, 2.09, 2.1, 1.85, 1.81]}}}, "hydrogen's_vibrations_in_r²SCAN": {"moving_atoms_with_all_others_held": ["H294"], "harmonic_modes_per_cm": {"start": [624, 981, 1550], "top": ["261i", 805, 2371], "end": [1000, 1018, 3340]}, "zero_point_energy_to_add_eV": {"barrier": {"H": 0.001, "D": 0.001}, "reverse_barrier": {"H": -0.135, "D": -0.096}, "reaction_energy": {"H": 0.137, "D": 0.097}}}, "electrons_in_HSE06": {"gap of GaN, eV": 3.21, "start": {"iao_charges": {"F293": -0.41, "H294": 0.32, "Ga136": 0.61}, "hirshfeld_spins": {"Ga136": 0.33, "H294": 0.14, "F293": 0.12, "N121": 0.06}, "localised orbitals over the valence edge of GaN": [{"eV": 1.32, "spin": "up", "filling": 1.0, "largest_shares": {"H294": 0.25, "Ga136": 0.2, "F293": 0.09, "N121": 0.07}}, {"eV": 3.47, "spin": "down", "filling": 0.0, "largest_shares": {"H294": 0.2, "Ga136": 0.2, "H186": 0.07, "F293": 0.07}}]}, "top": {"iao_charges": {"F293": -0.4, "H294": 0.39, "Ga136": 0.57}, "hirshfeld_spins": {"Ga136": 0.37, "H294": 0.09, "F293": 0.08, "N122": 0.08}, "localised orbitals over the valence edge of GaN": [{"eV": 1.75, "spin": "up", "filling": 1.0, "largest_shares": {"Ga136": 0.26, "H294": 0.17, "H186": 0.1, "N122": 0.09}}, {"eV": 3.73, "spin": "down", "filling": 0.0, "largest_shares": {"Ga136": 0.18, "H294": 0.11, "H186": 0.07, "N122": 0.06}}]}, "end": {"iao_charges": {"F293": -0.56, "H294": 0.33, "Ga136": 0.96}, "hirshfeld_spins": {"Ga150": 0.03, "Ga142": 0.02, "Ga120": 0.02, "N135": 0.02}}}, "ends_in_HSE06": {"start": [{"atom": "F293", "bonds_angstrom": {"H294": 1.025}}, {"atom": "H294", "bonds_angstrom": {"F293": 1.025, "Ga136": 1.949}, "bond_angles_degrees": [115.2]}, {"atom": "Ga136", "bonds_angstrom": {"N122": 1.923, "H294": 1.949, "N129": 1.96, "N121": 1.962}, "bond_angles_degrees": [85.5, 94.8, 110.9, 113.6, 115.7, 132.2]}], "end": [{"atom": "F293", "bonds_angstrom": {"Ga136": 1.851}}, {"atom": "H294", "bonds_angstrom": {"N291": 1.017}}, {"atom": "Ga136", "bonds_angstrom": {"F293": 1.851, "N129": 1.916, "N121": 1.92, "N122": 1.929}, "bond_angles_degrees": [97.4, 97.8, 113.2, 113.9, 115.0, 116.8]}]}, "near_atoms_in_HSE06_angstrom": {"start": {"H294": [-0.21, 0.1, -0.24], "F293": [-0.53, -0.87, -0.26], "H186": [-0.09, 1.81, 0.77], "N291": [0.94, -0.06, 1.86], "Ga136": [-0.13, 0.98, -1.98], "Si229": [0.76, -1.75, 1.61], "N121": [1.2, -0.39, -2.44], "Si194": [-0.67, -0.08, 2.66], "H156": [-2.32, -1.36, 0.83], "Ga142": [0.82, -2.18, -1.65], "N242": [-0.93, -1.72, 2.1], "N185": [0.01, 2.55, 1.47], "N240": [1.48, -2.53, 0.33], "N280": [-1.93, 0.97, 2.25], "N155": [-3.05, -0.85, 0.29], "N129": [-1.93, 0.43, -2.53], "H160": [3.19, 0.29, -0.23], "Ga150": [-2.41, -1.3, -1.81], "Si203": [2.45, 0.31, 2.62], "N135": [-1.02, -2.57, -2.39], "N122": [0.32, 2.78, -2.49], "Si193": [1.63, 3.06, 1.6], "N281": [2.81, 1.87, 2.17], "Ga106": [1.19, -0.39, -4.42], "N91": [-0.14, 0.91, -5.08], "Ga107": [0.31, 2.72, -4.48]}, "top, those over 0.1 Å from the start": {"H294": [0.0, 0.0, 0.0]}, "end, those over 0.1 Å from the start": {"H294": [0.98, 0.4, 0.94], "F293": [-0.35, 0.51, -0.24], "H186": [-0.18, 1.89, 0.76], "Ga136": [-0.18, 0.86, -2.05], "Si203": [2.58, 0.32, 2.68], "N122": [0.29, 2.7, -2.43]}}, "other_routes_in_r²SCAN": ["Its top lies 0.03 eV under the given one's."], "run_times": ["r²SCAN relaxation in our DFT code (292 atoms): 60 s on 16 vCPUs (AMD EPYC).", "r²SCAN single point with a search for lower states in our DFT code, 6 runs (291 to 293 atoms): 124 to 1,604 s each on 16 vCPUs (AMD EPYC, Intel Xeon).", "sketches of the reaction's routes from a model of springs: 3 s on 2 vCPUs (AMD EPYC).", "searches for saddles and their ends with a learned potential, and not DFT (293 atoms): 71 s on one shared H100.", "r²SCAN single point in our DFT code, 2 runs (293 atoms): 343 to 357 s each on 16 vCPUs (Intel Xeon).", "r²SCAN relaxation of a reaction's end in our DFT code, 8 runs (291 to 293 atoms): 129 to 734 s each on 16 vCPUs (AMD EPYC, AMD EPYC 9755, Intel Xeon, Intel Xeon 6975P-C).", "r²SCAN elastic band in our DFT code, 2 runs (293 atoms): 3,774 to 5,942 s each on 32 vCPUs (AMD EPYC 9755, Intel Xeon).", "HSE06 relaxation in our DFT code (292 atoms): 520 s on 16 vCPUs (AMD EPYC).", "HSE06 single point with a search for lower states in our DFT code (292 atoms): 599 s on 32 vCPUs (AMD EPYC).", "HSE06 relaxation of a reaction's end in our DFT code, 2 runs (293 atoms): 896 to 1,574 s each on 32 vCPUs (Intel Xeon).", "HSE06 elastic band in our DFT code (293 atoms): 10,481 s on 32 vCPUs (AMD EPYC).", "HSE06 single point with a search for lower states in our DFT code, 4 runs (292 to 293 atoms): 40 to 75 s each on one H100.", "HSE06 relaxation of a reaction's end in our DFT code (291 atoms): 27 s on one H200.", "HSE06 single point with a search for lower states in our DFT code (291 atoms): 52 s on one H200.", "HSE06 relaxation of a reaction's end in our DFT code (292 atoms): 16 s on one H100.", "HISS single point with a search for lower states in our DFT code, 4 runs (292 to 293 atoms): 54 to 91 s each on one H100.", "HISS single point with a search for lower states in our DFT code (292 atoms): 620 s on 32 vCPUs (AMD EPYC).", "HISS single point with a search for lower states in our DFT code (291 atoms): 50 s on one H200.", "RPBE single point with a search for lower states in our DFT code, 6 runs (291 to 293 atoms): 113 to 532 s each on 16 vCPUs (AMD EPYC, Intel Xeon).", "r²SCAN+rVV10 single point with a search for lower states in our DFT code, 6 runs (291 to 293 atoms): 159 to 766 s each on 16 vCPUs (AMD EPYC, Intel Xeon).", "LC-ωPBE single point with a search for lower states in our DFT code, 4 runs (292 to 293 atoms): 81 to 154 s each on one H100.", "LC-ωPBE single point with a search for lower states in our DFT code, 2 runs (291 to 292 atoms): 79 s each on one H200.", "r²SCAN displacements of hydrogen in our DFT code, 3 runs (293 atoms): 516 to 618 s each on 16 vCPUs (AMD EPYC, Intel Xeon)."]}